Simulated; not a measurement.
{"formula": "K2Cu2IrO6", "space_group": "R-3m", "property": "electric field gradients and quadrupole couplings", "method": {"name": "r²SCAN+U (U = 3 eV on Cu)", "program": "dft", "known_error": "These runs use the DFT code's usual PAW data, as the ground state did."}, "notes": ["The gradients are for atoms at rest. Vzz is the tensor's principal value of largest size. A coupling is the size of eQVzz/h, for the isotope's tabulated quadrupole moment Q (Stone, IAEA, INDC(NDS)-0833, 2021).", "Spin–orbit coupling is left out, which can move the gradients at and beside Ir. In our tests it moved some heavy elements' by next to nothing, and Bi's in Bi₂Se₃ by over half.", "The gradients are those of the magnetic state, whose order, uneven filling of the orbitals or slight distortion can give a site a gradient or an asymmetry that the structure's symmetry forbids. Where it makes a site's atoms differ, the largest is given. An NQR line leaves out the hyperfine field of that order, which would split it.", "The remaining notes are on the crystal's structure and ground state.", "r²SCAN+U can choose the wrong magnetic order, or give one to a crystal that really has none."], "caution": "Some of these results are doubtful; see the notes after them.", "values": {"sites": {"K": {"Vzz_1e21_V_per_m2": -0.04, "asymmetry": 0.0, "isotope": "39K", "quadrupole_coupling_size_MHz": 0.06, "highest_NQR_line_MHz": 0.03}, "Cu": {"Vzz_1e21_V_per_m2": 3.83, "asymmetry": 0.0, "isotope": "63Cu", "quadrupole_coupling_size_MHz": 20.4, "highest_NQR_line_MHz": 10.2}, "Ir": {"Vzz_1e21_V_per_m2": -19.2, "asymmetry": 0.0, "Vzz_axis": "along c", "isotope": "191Ir", "quadrupole_coupling_size_MHz": 378, "highest_NQR_line_MHz": 189}, "O": {"Vzz_1e21_V_per_m2": 7.37, "asymmetry": 0.18, "isotope": "17O", "quadrupole_coupling_size_MHz": 4.56, "highest_NQR_line_MHz": 1.36}}}, "structure": {"cell": {"a": 5.776, "c": 16.256}, "sites": [["K", "6c", 0, 0, 0.2125], ["Cu", "6c", 0, 0, 0.3986], ["Ir", "3a", 0, 0, 0], ["O", "18h", 0.1516, 0.8484, 0.071]], "relaxed_in": "r²SCAN+U (U = 3 eV on Cu)", "starting_structure": "a calculated one from the Alexandria database"}, "ground_state": {"method": "r²SCAN+U", "program": "dft", "energy_above_hull_meV_per_atom": 123, "magnetic_order": "antiferromagnetic"}, "notes_on_the_results": {"notes": ["By Löwdin's projections in the DFT code, Ir's d orbitals hold 6.57 electrons, and dxy + dx²−y² − (dxz + dyz)/2 − dz² is −0.11, with z along the axis of Vzz. These counts move charge from anions to cations, so they compare only between sites with like neighbours, and to about 0.03 electron. A positive imbalance makes Vzz more positive, but uneven p orbitals, which aren't counted, often outweigh it.", "The gradient at Ir is less sure than the known error says.", "At K, Cu and O, a coarser mesh of k-points may change the gradient by up to a quarter, or by 0.04 × 10²¹ V/m² where it is small.", "The remaining notes are on the crystal's structure and ground state.", "The electrons with a U may settle in several states, and this is the lowest that a search found in this cell.", "The crystal comes out as a metal with its U, which suits insulators: a U favours moments, and an order of charges or orbitals that would open a gap can be missed.", "Spin–orbit coupling takes the ground state's density of states at the Fermi level from 0.36 to 0.49 per eV per atom."]}, "run_times": {"this_property": ["r²SCAN+U single point with electric field gradients (11 atoms, 11×11×11 k-mesh, spin-polarised): 2.0 min on 4 vCPUs (Intel Xeon).", "r²SCAN+U single point with electric field gradients on a coarser k-mesh as a check (11 atoms, 675 k-points, spin-polarised): 4.4 min on 4 vCPUs (Intel Xeon).", "r²SCAN+U single point (11 atoms, 675 k-points, spin-polarised): 38 s on 16 vCPUs (Intel Xeon).", "Together these used 36 vCPU-minutes."]}}